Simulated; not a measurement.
{"formula": "Dy2O3", "space_group": "C2/m", "property": "point defect", "of": {"defect": "interstitial H"}, "method": {"name": "HSE06 supercell at one k-point, with the atoms held where r²SCAN left them after a search in PBEsol, and corrected for its size", "program": "VASP 6.6.1, with our DFT code for the band gap and the permittivities, and pydefect 0.10.1 for the correction", "known_error": "Hydrogen's levels were 0.09 eV from measured ones on average in eight semiconductors, though in wide gaps it came out deep where a shallow state is also seen."}, "notes": ["Charges from +1 to −1 were calculated, in a supercell of 75 atoms whose images lie 10.2 Å apart. There, at one mean-value k-point, away from Γ, VASP relaxed twelve defect structures with PBEsol, and then, with r²SCAN, the best at each charge that the defect held. A relaxation stops, often at its first step in the second functional, once it is predicted to gain under 4 meV more in the first or 8 meV in the second, and that gain is counted. One that runs out of steps may have up to 50 meV left. The size correction (after Kumagai and Oba) uses a static permittivity of 18 to 28 by axis.", "Only its likeliest places were calculated, so a lower one may have been missed. Only the nearest neighbours are listed, so longer bonds may be left out.", "The remaining notes are on the crystal's structure and ground state.", "Dy is calculated as trivalent, with its 4f electrons held in the core, so their moment and levels are left out. Its PAW file is pslibrary's, regenerated with an added f projector that was set by agreement with VASP.", "The gap in r²SCAN is usually too narrow, but the 4f levels that are left out, above all Pr's and Tb's, can really lie inside a wide gap, and make the real one narrower still."], "caution": "Some of these results are doubtful; see the notes after them.", "structure": {"cell": {"a": 13.91, "b": 3.486, "c": 8.596, "beta": 100.07}, "sites": [["Dy", "4i", 0.135, 0, 0.487], ["Dy", "4i", 0.1907, 0, 0.1373], ["Dy", "4i", 0.4669, 0, 0.1869], ["O", "2a", 0, 0, 0], ["O", "4i", 0.0287, 0, 0.6564], ["O", "4i", 0.2941, 0, 0.3764], ["O", "4i", 0.3251, 0, 0.0299], ["O", "4i", 0.3721, 0, 0.7175]], "relaxed_in": "r²SCAN", "starting_structure": "a calculated one from the Open Quantum Materials Database"}, "values": {"host_band_gap_eV": 5.56, "stable_charges": [1, -1], "transition_levels": [{"charges": "+1/-1", "above_valence_band_eV": 3.44, "below_conduction_band_eV": 2.12}]}, "ground_state": {"method": "r²SCAN", "program": "our DFT code", "energy_above_hull_meV_per_atom": 27, "magnetic_order_without_4f_moments": "none"}, "notes_on_the_results": {"notes": ["VASP then ran HSE06 on three of the defect's structures and on the perfect cell, with the atoms held. Those are the states that were stable in r²SCAN or might become so, and the hybrid hasn't tested any other charge. The valence-band top is the perfect cell's highest level, moved by r²SCAN's step from its k-point to the true top, and the gap of 5.6 eV is HSE06's by our DFT code. The 4f electrons of Dy are held in the core, so any band edge, level or trapping that they would bring is left out.", "As the Fermi level rises through the gap, the defect's charge goes from +1 to −1. (+1/−1) lies 3.44 eV above the valence-band top and 2.12 eV below the conduction-band bottom. It takes more than one electron at once (negative U), and there the charge 0 lies 1.42 eV higher.", "Counting from the valence-band top, the study from r²SCAN's energies, in the same gap, has (+1/−1) at 3.35 eV.", "At a charge of +1, it has 1 O at 1.09 Å. At a charge of −1, it has 8 O at 2.37 to 2.83 Å and 6 Dy at 2.40 to 2.61 Å.", "HSE06 often makes so wide a gap too narrow, by a few tenths of an eV or, in the widest, by over 2 eV, so levels may lie further from one edge or both than is given, and one just inside the true gap may be missed.", "The remaining notes are on the crystal's structure and ground state.", "The crystal lies 27 meV per atom above another structure of this formula, one from the Materials Project in space group Ia-3."]}, "run_times": {"this_property": ["Our DFT code, r²SCAN single point (15 atoms, 60 k-points): 9 s on 4 vCPUs (AMD EPYC).", "Our DFT code, HSE06 single point with band energies (15 atoms, 36 k-points, bands at 4 k-points): 94 s on 16 vCPUs (AMD EPYC).", "Our DFT code, r²SCAN single point with band energies (15 atoms, 108 k-points, bands at 4 k-points): 11 s on 4 vCPUs (AMD EPYC).", "Our DFT code, r²SCAN DFPT Γ-point phonons, permittivity and Born charges with their ground state (15 atoms, 60 k-points, 80-point k-mesh for the field's response in a reduced basis, 192-point k-mesh for the sum of the electric susceptibility): 12 min on 16 vCPUs (Intel Xeon).", "pydefect, finite-size charge corrections, 14 runs: 2 to 3 s each on 4 vCPUs, summing to 32 s.", "Its runs, timed or not, include those on the perfect crystal, and the semilocal search for the defect's structures."]}}